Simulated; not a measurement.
{"material": "amorphous SiO₂/largely crystalline HfO₂ with an oxide layer of 75% Al and 25% Pb", "family": "dipole layers between amorphous silica and largely crystalline hafnia", "design": {"dopant": "Pb", "codopant": "Al", "share": 75}, "added_cations_1e14_per_cm2": {"Al": 5.44, "Pb": 1.81}, "method": "Learned potentials made this structure. NEP89 quenched the two films, and PET-MAD relaxed them, and then, with every mass set to 25 u, melted the middle of the stack at 5000 K, held it at 3200 K for 4.5 ps, cooled it to 1400 K in 9 ps and then to 100 K, and relaxed it. r²SCAN at 500 eV (PAW, Γ point, dipole correction) then relaxed it for up to 12 steps, towards 0.12 eV/Å. Atoms tagged 0 stayed where the potentials put them, and those tagged 2 moved as one body. The undoped stacks' and crystalline oxides' values were calculated beforehand in the DFT code, with the same PAW files. A threshold shift is the vacuum step of a blank, which is the same stack with a layer of HfO₂, less this stack's.", "check_against_measurements": "This method missed its check: for six elements, differences between mean shifts were 0.32 V off, where 0.25 was allowed and predicting no change gives 0.44. That supports a large change's direction, and not its size. The other quantities are unchecked. Measured with Al alone, in other stacks: +40 mV for each 10¹⁴/cm² (Suarez-Segovia et al., IEEE Electron Device Letters), and +0.12 V for 0.56 nm of its oxide (Zheng et al., IEEE Transactions on Electron Devices, 2022). No measured shift was compared for Pb.", "limits": "There is no silicon channel, gate metal or fixed charge, and the layer was put at the interface by hand. The potentials have no explicit long-range electrostatics. PET-MAD's energies favour large dipoles more than r²SCAN's do, so it probably exaggerates differences between layers. The slab's free faces can set its gap. The melt's height is fixed by an assumed volume for each oxide, which the added thickness mostly repeats.", "note": "This is one small glass. Its step scatters from glass to glass by 0.6 to 1.2 V, depending on the layer, so only the mean of many is a prediction. A state's shares are as the DFT code divides it among the atoms, and another division would give other shares.", "zero_of_the_shifts": "The blank only adds HfO₂ to HfO₂, which should shift nothing, yet its vacuum step lies 0.26 ± 0.05 V from that of the stack with no layer, for an unknown cause. So the zero of these shifts is unsure by about that much, and those from the blank were mostly more negative than the measured ones. This layer's mean shift is negative from the blank and positive from the stack with no layer, so the calculation doesn't show which way it moves a threshold.", "threshold_shift_of_all_cells_V": {"mean": -0.208, "standard_error": 0.081, "cells": 128, "mean_from_the_stack_with_no_layer": 0.057}, "r2SCAN": {"vacuum_step_hafnia_less_silica_eV": -0.087, "slab_gap_eV": 2.853, "highest_filled_state_shares": {"O": 0.95, "Si": 0.0, "Hf": 0.05, "Al": 0.0, "Pb": 0.0}, "lowest_empty_state_shares": {"O": 0.48, "Si": 0.43, "Hf": 0.0, "Al": 0.0, "Pb": 0.08}, "threshold_shift_V": -1.557, "largest_force_left_eV_per_angstrom": 0.115, "dopants": {"Al": {"effective_coordination_number": 4.0, "oxygen_bond_angstrom": 1.793, "share_of_its_oxygens_on_Si": 0.38, "share_of_its_oxygens_on_Hf": 0.5}, "Pb": {"effective_coordination_number": 3.39, "oxygen_bond_angstrom": 2.381, "share_of_its_oxygens_on_Si": 0.56, "share_of_its_oxygens_on_Hf": 0.33}}, "Si_O_Si_bridges": 44, "oxygens_on_one_Si": 8, "O_O_bonds": 0}, "structure_from_the_learned_potentials": {"cell_angstrom": [10.5, 10.5, 29.0], "elements": "O Si Si O O Si Si O O Si O O Si O O O O O Si O O O O O O O O O Si O O Si O O O Si Si O O O Si O O O Si O O Si O O Si Si Si O Si O O O O Si O O Si Si Si O Si Si O O O O O O Hf O Hf Hf O O O O Hf Hf O Hf O O O O O O Hf Hf O O Hf Hf O O Hf O O Hf Hf O O O O Hf Hf O O Hf O O Hf O O O O O Hf O O Hf O Hf O Hf O O O O Hf O O O Hf O O O O Hf O Al O Pb Al O O Al Pb Al O O Al O O O Al O O", "tags": "0111010000010110100011110101010100000000111101111010001110010101110110011122112221212211122212112211221222211112112111221212121112222212112211211111111111111111111", "positions_angstrom": [[0.079, 10.281, 7.749], [0.152, 3.942, 12.941], [7.403, 6.562, 9.85], [1.216, 3.569, 9.922], [1.404, 2.57, 7.545], [7.011, 3.716, 9.071], [5.028, 10.358, 7.113], [2.867, 2.865, 5.435], [10.083, 4.404, 7.769], [9.795, 4.608, 6.158], [2.537, 8.238, 8.518], [8.34, 3.316, 9.918], [1.362, 2.436, 5.924], [8.86, 6.561, 10.505], [5.296, 1.381, 12.071], [9.0, 10.304, 5.59], [7.067, 7.998, 9.106], [5.268, 10.115, 8.693], [1.043, 3.939, 8.345], [8.203, 4.44, 5.806], [9.989, 7.872, 12.557], [6.256, 6.365, 11.004], [1.794, 1.174, 11.098], [10.141, 9.222, 9.707], [4.459, 1.349, 6.81], [7.799, 1.382, 11.966], [0.972, 0.906, 5.533], [4.667, 8.182, 10.162], [0.024, 10.211, 6.112], [1.648, 3.405, 12.584], [4.045, 9.175, 6.58], [5.136, 2.935, 11.502], [6.815, 3.069, 7.589], [0.403, 8.743, 5.59], [2.076, 5.134, 7.95], [9.358, 0.05, 8.802], [3.682, 5.298, 8.172], [0.218, 3.483, 5.397], [10.279, 6.094, 5.708], [7.656, 1.917, 5.471], [4.674, 6.665, 10.704], [10.486, 5.376, 12.216], [10.481, 3.913, 14.53], [3.606, 3.115, 11.07], [0.621, 7.326, 6.331], [4.053, 5.548, 9.726], [5.611, 3.978, 12.648], [5.928, 9.044, 9.673], [6.68, 9.915, 10.784], [2.228, 7.192, 6.12], [10.187, 6.744, 11.433], [4.264, 2.882, 6.281], [7.805, 0.562, 6.335], [8.265, 0.832, 7.88], [8.784, 2.222, 10.995], [5.879, 3.168, 10.072], [7.142, 5.322, 8.837], [6.435, 10.212, 6.331], [4.238, 3.925, 7.539], [4.156, 6.92, 13.586], [4.31, 6.599, 7.419], [0.95, 7.196, 10.462], [3.308, 7.849, 7.129], [2.043, 2.746, 11.118], [0.914, 8.151, 9.139], [9.492, 1.078, 10.056], [7.058, 3.302, 6.018], [6.552, 0.343, 12.107], [3.808, 6.749, 12.037], [5.545, 3.432, 5.402], [0.199, 7.421, 7.915], [9.754, 2.845, 12.105], [7.132, 8.109, 18.733], [5.539, 4.331, 15.383], [4.153, 3.778, 22.077], [0.271, 3.781, 23.552], [5.834, 9.254, 19.543], [3.443, 7.126, 18.476], [5.568, 5.533, 21.594], [3.039, 5.528, 21.789], [2.713, 0.277, 23.6], [8.534, 8.034, 14.877], [6.817, 2.027, 23.178], [0.102, 5.309, 19.324], [8.29, 5.528, 21.79], [6.818, 9.026, 23.178], [8.036, 4.958, 14.305], [1.996, 5.859, 18.721], [7.572, 5.828, 16.885], [7.962, 7.276, 23.601], [5.522, 3.781, 23.55], [5.566, 2.031, 21.592], [3.004, 3.927, 18.308], [1.568, 9.026, 23.179], [4.754, 2.786, 17.577], [9.445, 3.553, 19.872], [1.567, 5.527, 23.18], [4.154, 7.278, 22.079], [2.416, 4.467, 16.376], [9.589, 8.748, 17.568], [1.567, 2.027, 23.178], [0.272, 0.281, 23.551], [1.9, 8.57, 18.43], [9.405, 3.778, 22.078], [9.404, 7.28, 22.078], [0.271, 7.282, 23.554], [0.317, 2.032, 21.594], [1.485, 0.067, 19.66], [9.478, 0.401, 19.887], [7.963, 7.79, 17.017], [6.144, 4.367, 17.338], [3.04, 9.027, 21.79], [4.58, 5.436, 18.048], [9.058, 4.397, 15.929], [7.963, 0.277, 23.6], [10.097, 1.943, 17.846], [8.36, 2.094, 18.742], [4.104, 3.603, 20.004], [2.712, 7.275, 23.602], [3.039, 2.03, 21.789], [10.09, 5.26, 17.411], [8.289, 9.028, 21.79], [2.896, 10.406, 18.253], [2.713, 3.777, 23.603], [9.912, 7.203, 19.892], [9.403, 0.279, 22.076], [4.277, 0.301, 19.815], [5.327, 2.132, 19.458], [6.799, 0.66, 19.043], [4.153, 0.279, 22.077], [5.521, 0.282, 23.55], [0.318, 5.532, 21.595], [8.29, 2.029, 21.788], [5.521, 7.281, 23.553], [0.034, 9.059, 19.307], [0.318, 9.031, 21.594], [3.429, 7.27, 16.422], [4.578, 9.087, 17.907], [6.818, 5.527, 23.179], [5.568, 9.031, 21.595], [4.499, 7.638, 20.014], [6.812, 3.429, 19.126], [7.963, 3.777, 23.602], [0.699, 1.907, 19.473], [0.727, 9.573, 14.284], [10.208, 8.099, 14.277], [2.408, 1.87, 18.134], [0.232, 10.5, 12.095], [4.456, 8.735, 16.13], [6.636, 9.794, 13.326], [1.111, 7.269, 15.14], [2.331, 6.061, 15.668], [3.595, 3.284, 14.832], [6.878, 8.332, 14.245], [1.453, 3.746, 19.612], [5.825, 6.798, 13.793], [2.112, 8.865, 15.044], [6.211, 8.55, 15.872], [7.891, 3.076, 16.864], [3.724, 8.378, 14.218], [6.37, 4.933, 13.94], [3.336, 5.704, 14.254], [3.031, 9.92, 16.135]]}, "structure_after_r2SCAN": {"cell_angstrom": [10.5, 10.5, 29.0], "elements": "O Si Si O O Si Si O O Si O O Si O O O O O Si O O O O O O O O O Si O O Si O O O Si Si O O O Si O O O Si O O Si O O Si Si Si O Si O O O O Si O O Si Si Si O Si Si O O O O O O Hf O Hf Hf O O O O Hf Hf O Hf O O O O O O Hf Hf O O Hf Hf O O Hf O O Hf Hf O O O O Hf Hf O O Hf O O Hf O O O O O Hf O O Hf O Hf O Hf O O O O Hf O O O Hf O O O O Hf O Al O Pb Al O O Al Pb Al O O Al O O O Al O O", "tags": "0111010000010110100011110101010100000000111101111010001110010101110110011122112221212211122212112211221222211112112111221212121112222212112211211111111111111111111", "positions_angstrom": [[0.079, 10.281, 7.749], [0.042, 3.947, 12.94], [7.359, 6.551, 9.825], [1.138, 3.566, 9.918], [1.404, 2.57, 7.545], [6.951, 3.708, 9.077], [5.028, 10.358, 7.113], [2.867, 2.865, 5.435], [10.083, 4.404, 7.769], [9.795, 4.608, 6.158], [2.537, 8.238, 8.518], [8.264, 3.302, 9.936], [1.362, 2.436, 5.924], [8.839, 6.528, 10.408], [5.198, 1.358, 11.972], [9.0, 10.304, 5.59], [7.034, 7.984, 9.074], [5.268, 10.115, 8.693], [1.043, 3.939, 8.345], [8.203, 4.44, 5.806], [9.796, 7.862, 12.503], [6.233, 6.379, 11.006], [1.678, 1.18, 11.157], [10.136, 9.224, 9.69], [4.459, 1.349, 6.81], [7.713, 1.373, 11.99], [0.972, 0.906, 5.533], [4.655, 8.184, 10.161], [0.024, 10.211, 6.112], [1.553, 3.435, 12.592], [4.045, 9.175, 6.58], [5.023, 2.919, 11.445], [6.815, 3.069, 7.589], [0.403, 8.743, 5.59], [2.076, 5.134, 7.95], [9.358, 0.05, 8.802], [3.682, 5.298, 8.172], [0.218, 3.483, 5.397], [10.279, 6.094, 5.708], [7.656, 1.917, 5.471], [4.644, 6.667, 10.707], [10.382, 5.37, 12.19], [10.259, 3.928, 14.508], [3.499, 3.096, 11.006], [0.621, 7.326, 6.331], [4.061, 5.54, 9.715], [5.477, 3.969, 12.576], [5.919, 9.035, 9.669], [6.689, 9.9, 10.769], [2.228, 7.192, 6.12], [10.106, 6.739, 11.405], [4.264, 2.882, 6.281], [7.805, 0.562, 6.335], [8.265, 0.832, 7.88], [8.7, 2.199, 11.01], [5.787, 3.14, 10.02], [7.07, 5.31, 8.822], [6.435, 10.212, 6.331], [4.238, 3.925, 7.539], [3.915, 6.92, 13.544], [4.31, 6.599, 7.419], [0.904, 7.198, 10.477], [3.308, 7.849, 7.129], [1.941, 2.747, 11.135], [0.907, 8.142, 9.149], [9.406, 1.051, 10.074], [7.058, 3.302, 6.018], [6.455, 0.335, 12.078], [3.693, 6.743, 11.973], [5.545, 3.432, 5.402], [0.199, 7.421, 7.915], [9.688, 2.83, 12.089], [6.699, 8.095, 18.656], [5.246, 4.324, 15.324], [3.675, 3.803, 21.988], [-0.207, 3.806, 23.463], [5.417, 9.263, 19.474], [3.03, 7.152, 18.366], [5.09, 5.558, 21.506], [2.56, 5.553, 21.7], [2.234, 0.302, 23.511], [8.237, 7.999, 14.829], [6.338, 2.052, 23.089], [-0.3, 5.338, 19.274], [7.812, 5.553, 21.701], [6.339, 9.051, 23.089], [7.782, 4.95, 14.284], [1.595, 5.885, 18.65], [7.219, 5.811, 16.833], [7.484, 7.301, 23.513], [5.044, 3.806, 23.461], [5.087, 2.056, 21.503], [2.595, 3.961, 18.253], [1.09, 9.05, 23.09], [4.359, 2.816, 17.473], [9.022, 3.578, 19.776], [1.089, 5.552, 23.091], [3.676, 7.303, 21.99], [2.101, 4.447, 16.281], [9.182, 8.816, 17.508], [1.089, 2.052, 23.089], [-0.207, 0.306, 23.462], [1.479, 8.604, 18.313], [8.926, 3.803, 21.989], [8.925, 7.304, 21.989], [-0.208, 7.307, 23.465], [-0.162, 2.057, 21.505], [1.076, 0.097, 19.579], [9.054, 0.44, 19.785], [7.607, 7.78, 16.984], [5.786, 4.4, 17.299], [2.562, 9.052, 21.701], [4.188, 5.483, 17.932], [8.756, 4.348, 15.9], [7.484, 0.302, 23.511], [9.699, 1.99, 17.752], [7.949, 2.096, 18.658], [3.689, 3.622, 19.908], [2.234, 7.3, 23.513], [2.561, 2.054, 21.7], [9.725, 5.306, 17.345], [7.811, 9.053, 21.701], [2.488, 10.433, 18.166], [2.235, 3.802, 23.514], [9.484, 7.232, 19.792], [8.925, 0.304, 21.988], [3.841, 0.311, 19.726], [4.903, 2.137, 19.375], [6.369, 0.662, 18.978], [3.674, 0.304, 21.988], [5.042, 0.307, 23.462], [-0.16, 5.557, 21.506], [7.811, 2.054, 21.699], [5.042, 7.306, 23.464], [-0.364, 9.09, 19.239], [-0.161, 9.056, 21.505], [3.01, 7.346, 16.299], [4.192, 9.105, 17.829], [6.34, 5.552, 23.09], [5.09, 9.056, 21.506], [4.038, 7.663, 19.924], [6.399, 3.423, 19.061], [7.485, 3.802, 23.513], [0.288, 1.938, 19.398], [0.428, 9.527, 14.309], [9.908, 8.061, 14.243], [2.011, 1.9, 18.061], [0.123, 10.457, 12.116], [4.138, 8.786, 16.059], [6.431, 9.792, 13.296], [0.782, 7.186, 15.037], [2.023, 6.015, 15.543], [3.363, 3.144, 14.93], [6.602, 8.324, 14.22], [1.042, 3.774, 19.544], [5.578, 6.788, 13.783], [1.817, 8.779, 15.047], [5.89, 8.558, 15.827], [7.496, 3.075, 16.793], [3.446, 8.385, 14.132], [6.119, 4.923, 13.918], [3.083, 5.705, 14.174], [2.715, 9.955, 16.039]]}, "run_times": ["melt and quench of 2 cells with the learned potential PET-MAD, 64 runs (163 atoms): 2,264 to 5,360 s each on 4 vCPUs (AMD EPYC, Intel Xeon).", "r²SCAN relaxation, 128 runs (163 atoms): 98 to 851 s each on 16 vCPUs (AMD EPYC, Intel Xeon).", "HSE06 single point, 4 runs (163 atoms): 408 to 839 s each on 16 vCPUs (AMD EPYC, Intel Xeon)."]}